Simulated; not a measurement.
{"material": "Au on GaAs(001)", "family": "semiconductors under one contact", "design": {"semiconductor": "GaAs", "face": "(001)", "contact": "Au"}, "name": "Au on GaAs(001)", "semiconductor": "GaAs", "semiconductor_face": "(001)", "contact": "Au", "contact_structure": "fcc", "contact_space_group": "Fm-3m", "spin": "none, so any magnetic order is left out", "terminating_element": null, "segregated_element": null, "method": "Periodic cells of alternating semiconductor and contact, each with two interfaces and its own orientation of the contact, which takes the strain. The learned potential PET-MAD chose each cell's endings and arrangement. Our DFT code then relaxed all but the semiconductor's middle in r²SCAN (PAW, 480 eV). A barrier joins r²SCAN's Fermi level to the bulk's HSE06 band edges through the electrostatic potential in that middle, with spin–orbit coupling in the valence edge. It and the interface energy are means of the cell's two interfaces. The interface energy is against the bulk semiconductor and the strained contact, whose strain energy is the learned potential's, at the chemical potentials given, which are in the middle of any range that is left free, and against the pure element for any added atoms. That with no reservoir has each cell at the potentials that favour it least, of those that the two crystals allow. A relaxation has settled once its forces are under 0.12 eV/Å and the next step promises under 0.03 eV, or once they are under 0.35 eV/Å and two steps have gained under 0.03 eV.", "check_against_measurements": {"summary": "The calculated electron barriers were compared with 84 published values, for cleanly laid metals and a few silicides on 16 semiconductors, and their difference between two semiconductors under one contact was 0.42 eV off (root mean square), or 0.38 eV without two partly finished cases. Diamond, SiC, GaN and ZnO were then set aside, as their barriers had been 0.6 to 1.2 eV off in separate checks of changing the contact, and on the other eleven it was 0.30 eV off, against 0.58 eV for predicting none, with barriers that were 0.16 eV too low on average, and nearly 0.4 eV on ZnS, ZnTe and CdTe. The difference between two contacts on one III–V crystal was worse than predicting none, and so was that between two nitrides or other such compounds on Si or Ge. On Ge, counting a later comparison, six of the seven contacts that were calculated under 0.35 eV measure 0.49 to 0.60. The ordered alloys, InAs, GaSb, AlSb, AlP, BP, BAs, BeTe, CdSe, the polar faces of CdS, compound contacts on any of these but Si and Ge, hole barriers, interface energies and the effect of changing the face are unchecked.", "properties": {"electron barrier": {"bar": "missed, with an error in a change of 0.42 eV, against a bar of 0.40 and 1.50 for predicting no change, once two partly finished cases are counted", "least_change_taken_as_resolved": "0.45 eV"}}, "failed": {"a barrier's change between two contacts on one III–V crystal": "an error in a change of 0.22 eV, against a bar of 0.40 and 0.17 for predicting no change", "a barrier's change between two nitrides or other such compounds on Si or Ge": "an error in a change of 0.36 eV, against a bar of 0.40 and 0.26 for predicting no change"}}, "notes": ["arsenic's chemical potential is against its layers as r²SCAN relaxed them, which lie much further apart than in grey arsenic", "every interface is clean and at 0 K; the search lets the outer 3 to 4 Å of each crystal mix, which for a reactive metal can take up most or all of the contact, as that may be only 11 Å thick", "the search is short and can miss the lowest arrangement, and the barriers have no image lowering or band bending", "the k-mesh is shifted to leave out the zone's centre, so states at a band's very edge aren't sampled; a negative barrier means that the Fermi level lies in the band, and its size is rough", "VASP supplied the band edges' small steps from the k-mesh to the true extrema, and the spin–orbit shift"], "caution": "Some of these results are doubtful; see the notes after them.", "electron_barrier_eV": 0.76, "hole_barrier_eV": 0.47, "hse06_band_gap_eV": 1.23, "interface_energy_J_per_m2": 0.57, "interface_energy_with_no_reservoir_J_per_m2": 0.82, "values_are": "means over the cells", "cells_without_a_result": 0, "barrier_standard_error_eV": 0.07, "barrier_standard_error_is": "from the 0.14 eV by which such a contact's cells usually scatter", "chemical_potentials_against_the_elements_eV": {"Ga": -0.45, "As": -0.45, "Au": 0.0}, "cells": [{"contact_face": "(100)", "contact_strains_percent": [-2.8, -2.8], "area_angstrom2": 64.3, "formula": "As28Au56Ga32", "electron_barrier_eV": 0.76, "hole_barrier_eV": 0.46, "interface_energy_J_per_m2": 0.44, "k_mesh": [4, 4, 1], "largest_force_eV_per_angstrom": 0.039, "relaxation_settled": true, "thickest_mixed_layer_angstrom": 0.0, "contact_atoms": 56, "contact_atoms_over_3.6_angstrom_from_the_semiconductors": 40, "structure_from_the_learned_potential": {"lattice_angstrom": [[8.019, 0.0, 0.0], [0.0, 8.019, 0.0], [-1.991, -1.983, 36.842]], "species": ["Au", "Au", "Au", "Au", "Au", "Au", "Au", "Au", "Au", "Au", "Au", "Au", "Au", "Au", "Au", "Au", "Ga", "Ga", "Ga", "Ga", "As", "As", "As", "As", "Ga", "Ga", "Ga", "Ga", "As", "As", "As", "As", "Ga", "Ga", "Ga", "Ga", "As", "As", "As", "As", "Ga", "Ga", "Ga", "Ga", "As", "As", "As", "As", "Ga", "Ga", "Ga", "Ga", "As", "As", "As", "As", "Ga", "Ga", "Ga", "Ga", "As", "As", "As", "As", "Ga", "Ga", "Ga", "Ga", "As", "As", "As", "As", "Ga", "Ga", "Ga", "Ga", "Au", "Au", "Au", "Au", "Au", "Au", "Au", "Au", "Au", "Au", "Au", "Au", "Au", "Au", "Au", "Au", "Au", "Au", "Au", "Au", "Au", "Au", "Au", "Au", "Au", "Au", "Au", "Au", "Au", "Au", "Au", "Au", "Au", "Au", "Au", "Au", "Au", "Au", "Au", "Au"], "cartesian_positions_angstrom": [[4.005, 8.003, -14.084], [4.005, 3.993, -14.084], [-0.005, 8.003, -14.084], [-0.005, 3.993, -14.084], [6.009, 5.998, -14.056], [2.0, 1.988, -14.056], [2.0, 5.998, -14.056], [6.01, 1.988, -14.056], [2.002, 8.003, -11.965], [6.012, 8.003, -11.965], [6.011, 3.993, -11.965], [2.002, 3.993, -11.965], [-0.004, 5.996, -11.682], [-0.004, 1.987, -11.682], [4.006, 5.997, -11.682], [4.006, 1.987, -11.682], [6.013, 6.005, -10.014], [2.003, 1.996, -10.014], [6.013, 1.996, -10.014], [2.003, 6.005, -10.014], [6.017, 4.001, -8.525], [2.007, 4.001, -8.526], [2.007, 8.01, -8.525], [6.017, 8.011, -8.526], [0.002, -0.002, -7.092], [0.001, 4.008, -7.093], [4.011, -0.002, -7.093], [4.011, 4.008, -7.093], [4.011, 6.012, -5.673], [4.011, 2.003, -5.673], [8.02, 6.012, -5.673], [8.02, 2.003, -5.673], [6.015, 2.005, -4.253], [6.015, 6.015, -4.253], [2.005, 2.005, -4.253], [2.005, 6.015, -4.253], [6.015, 4.01, -2.835], [6.015, 0.0, -2.835], [2.005, 4.01, -2.835], [2.005, 0.0, -2.835], [0.0, 0.0, -1.418], [0.0, 4.01, -1.418], [4.01, 0.0, -1.418], [4.01, 4.01, -1.418], [0.0, 2.005, 0.0], [0.0, 6.015, 0.0], [4.01, 2.005, 0.0], [4.01, 6.015, 0.0], [2.005, 6.015, 1.418], [2.005, 2.005, 1.418], [6.015, 6.015, 1.418], [6.015, 2.005, 1.418], [2.005, 0.0, 2.835], [2.005, 4.01, 2.835], [6.015, 0.0, 2.835], [6.015, 4.01, 2.835], [4.01, 4.01, 4.253], [4.01, 0.0, 4.253], [8.019, 4.01, 4.253], [8.019, 0.0, 4.253], [4.008, 6.014, 5.672], [4.008, 2.004, 5.672], [8.017, 6.014, 5.672], [8.017, 2.004, 5.672], [6.012, 2.008, 7.091], [2.002, 2.008, 7.091], [2.002, 6.018, 7.091], [6.012, 6.017, 7.091], [6.011, 0.001, 8.523], [6.011, 4.011, 8.523], [2.001, 8.02, 8.523], [2.001, 4.011, 8.523], [8.014, 0.006, 10.008], [8.014, 4.015, 10.008], [4.004, 0.006, 10.008], [4.004, 4.015, 10.008], [8.018, 6.02, 11.672], [4.008, 6.02, 11.672], [8.018, 2.01, 11.672], [4.008, 2.01, 11.672], [6.013, 4.015, 11.959], [2.003, 4.016, 11.959], [2.003, 0.006, 11.959], [6.013, 0.006, 11.959], [8.02, 4.015, 14.049], [4.01, 4.015, 14.049], [8.02, 0.006, 14.049], [4.01, 0.006, 14.049], [2.005, 2.01, 14.082], [6.015, 2.01, 14.082], [6.015, 6.02, 14.082], [2.005, 6.02, 14.082], [4.012, 2.01, 16.251], [2.007, 0.006, 16.234], [4.012, 6.02, 16.251], [2.007, 4.015, 16.234], [0.002, 2.01, 16.251], [6.017, 0.006, 16.234], [0.002, 6.02, 16.251], [6.017, 4.015, 16.234], [2.009, 2.01, 18.419], [0.004, 0.005, 18.419], [2.009, 6.02, 18.419], [0.004, 4.015, 18.419], [6.019, 2.01, 18.419], [4.014, 0.005, 18.419], [6.019, 6.02, 18.419], [4.014, 4.015, 18.419], [0.006, 2.01, 20.604], [6.02, 0.005, 20.587], [0.006, 6.019, 20.604], [6.02, 4.014, 20.587], [4.015, 2.01, 20.604], [2.01, 0.005, 20.587], [4.015, 6.019, 20.604], [2.01, 4.014, 20.587]]}, "structure_relaxed_in_r2scan": {"lattice_angstrom": [[8.019, 0.0, 0.0], [0.0, 8.019, 0.0], [-1.99, -1.982, 36.961]], "species": ["Au", "Au", "Au", "Au", "Au", "Au", "Au", "Au", "Au", "Au", "Au", "Au", "Au", "Au", "Au", "Au", "Ga", "Ga", "Ga", "Ga", "As", "As", "As", "As", "Ga", "Ga", "Ga", "Ga", "As", "As", "As", "As", "Ga", "Ga", "Ga", "Ga", "As", "As", "As", "As", "Ga", "Ga", "Ga", "Ga", "As", "As", "As", "As", "Ga", "Ga", "Ga", "Ga", "As", "As", "As", "As", "Ga", "Ga", "Ga", "Ga", "As", "As", "As", "As", "Ga", "Ga", "Ga", "Ga", "As", "As", "As", "As", "Ga", "Ga", "Ga", "Ga", "Au", "Au", "Au", "Au", "Au", "Au", "Au", "Au", "Au", "Au", "Au", "Au", "Au", "Au", "Au", "Au", "Au", "Au", "Au", "Au", "Au", "Au", "Au", "Au", "Au", "Au", "Au", "Au", "Au", "Au", "Au", "Au", "Au", "Au", "Au", "Au", "Au", "Au", "Au", "Au"], "cartesian_positions_angstrom": [[4.004, 8.002, -14.118], [4.004, 3.992, -14.118], [-0.005, 8.002, -14.118], [-0.005, 3.992, -14.117], [6.009, 5.996, -14.064], [2.0, 1.987, -14.064], [2.0, 5.996, -14.064], [6.009, 1.987, -14.064], [2.002, 8.003, -11.989], [6.012, 8.003, -11.989], [6.012, 3.994, -11.989], [2.002, 3.994, -11.989], [-0.002, 5.998, -11.615], [-0.002, 1.989, -11.615], [4.007, 5.998, -11.615], [4.007, 1.989, -11.615], [6.012, 6.006, -10.005], [2.002, 1.996, -10.005], [6.012, 1.996, -10.005], [2.002, 6.006, -10.005], [6.016, 4.002, -8.521], [2.006, 4.001, -8.521], [2.006, 8.011, -8.521], [6.016, 8.011, -8.521], [0.001, -0.004, -7.097], [0.001, 4.006, -7.097], [4.011, -0.004, -7.097], [4.011, 4.006, -7.097], [4.01, 6.011, -5.673], [4.01, 2.001, -5.673], [8.02, 6.011, -5.673], [8.02, 2.001, -5.673], [6.015, 2.005, -4.253], [6.015, 6.015, -4.253], [2.005, 2.005, -4.253], [2.005, 6.015, -4.253], [6.015, 4.01, -2.835], [6.015, 0.0, -2.835], [2.005, 4.01, -2.835], [2.005, 0.0, -2.835], [0.0, 0.0, -1.418], [0.0, 4.01, -1.418], [4.01, 0.0, -1.418], [4.01, 4.01, -1.418], [0.0, 2.005, 0.0], [0.0, 6.015, 0.0], [4.01, 2.005, 0.0], [4.01, 6.015, 0.0], [2.005, 6.015, 1.418], [2.005, 2.005, 1.418], [6.015, 6.015, 1.418], [6.015, 2.005, 1.418], [2.005, 0.0, 2.835], [2.005, 4.01, 2.835], [6.015, 0.0, 2.835], [6.015, 4.01, 2.835], [4.01, 4.01, 4.253], [4.01, 0.0, 4.253], [8.019, 4.01, 4.253], [8.019, 0.0, 4.253], [4.009, 6.014, 5.67], [4.009, 2.004, 5.67], [8.019, 6.014, 5.67], [8.019, 2.004, 5.67], [6.014, 2.006, 7.09], [2.004, 2.006, 7.09], [2.004, 6.016, 7.09], [6.014, 6.016, 7.09], [6.014, 0.001, 8.511], [6.014, 4.01, 8.511], [2.005, 8.02, 8.511], [2.004, 4.01, 8.511], [8.019, 0.003, 9.99], [8.019, 4.012, 9.99], [4.009, 0.003, 9.99], [4.009, 4.012, 9.99], [8.02, 6.017, 11.596], [4.01, 6.017, 11.596], [8.02, 2.008, 11.596], [4.01, 2.008, 11.596], [6.015, 4.013, 11.96], [2.005, 4.013, 11.96], [2.005, 0.003, 11.96], [6.015, 0.003, 11.96], [8.021, 4.013, 14.028], [4.011, 4.013, 14.028], [8.021, 0.004, 14.028], [4.011, 0.004, 14.028], [2.007, 2.009, 14.082], [6.016, 2.009, 14.082], [6.016, 6.018, 14.082], [2.006, 6.018, 14.082], [4.013, 2.009, 16.269], [2.009, 0.004, 16.235], [4.013, 6.018, 16.269], [2.009, 4.014, 16.235], [0.003, 2.009, 16.269], [6.018, 0.004, 16.235], [0.003, 6.018, 16.269], [6.018, 4.014, 16.235], [2.01, 2.009, 18.454], [0.006, 0.004, 18.455], [2.01, 6.019, 18.454], [0.006, 4.013, 18.455], [6.02, 2.009, 18.454], [4.016, 0.004, 18.455], [6.02, 6.019, 18.454], [4.016, 4.013, 18.455], [0.007, 2.009, 20.678], [6.022, 0.004, 20.644], [0.007, 6.018, 20.678], [6.022, 4.014, 20.644], [4.017, 2.009, 20.678], [2.012, 0.004, 20.644], [4.017, 6.018, 20.678], [2.012, 4.014, 20.644]]}}, {"contact_face": "(110)", "contact_strains_percent": [3.1, -2.8], "area_angstrom2": 96.5, "formula": "As42Au72Ga48", "electron_barrier_eV": 0.79, "hole_barrier_eV": 0.43, "interface_energy_J_per_m2": 0.54, "rough_electron_barriers_at_the_semiconductors_upper_and_lower_faces_from_the_field_in_its_middle_eV": [0.69, 0.89], "k_mesh": [4, 2, 1], "largest_force_eV_per_angstrom": 0.045, "relaxation_settled": true, "thickest_mixed_layer_angstrom": 0.0, "contact_atoms": 72, "contact_atoms_over_3.6_angstrom_from_the_semiconductors": 48, "structure_from_the_learned_potential": {"lattice_angstrom": [[8.019, 0.0, 0.0], [0.0, 12.029, 0.0], [0.004, 0.473, 35.167]], "species": ["Au", "Au", "Au", "Au", "Au", "Au", "Au", "Au", "Au", "Au", "Au", "Au", "Au", "Au", "Au", "Au", "Au", "Au", "Au", "Au", "Au", "Au", "Au", "Ga", "Ga", "Ga", "Ga", "Ga", "Ga", "As", "As", "As", "As", "As", "As", "Ga", "Ga", "Ga", "Ga", "Ga", "Ga", "As", "As", "As", "As", "As", "As", "Ga", "Ga", "Ga", "Ga", "Ga", "Ga", "As", "As", "As", "As", "As", "As", "Ga", "Ga", "Ga", "Ga", "Ga", "Ga", "As", "As", "As", "As", "As", "As", "Ga", "Ga", "Ga", "Ga", "Ga", "Ga", "As", "As", "As", "As", "As", "As", "Ga", "Ga", "Ga", "Ga", "Ga", "Ga", "As", "As", "As", "As", "As", "As", "Ga", "Ga", "Ga", "Ga", "Ga", "Ga", "As", "As", "As", "As", "As", "As", "Ga", "Ga", "Ga", "Ga", "Ga", "Ga", "Au", "Au", "Au", "Au", "Au", "Au", "Au", "Au", "Au", "Au", "Au", "Au", "Au", "Au", "Au", "Au", "Au", "Au", "Au", "Au", "Au", "Au", "Au", "Au", "Au", "Au", "Au", "Au", "Au", "Au", "Au", "Au", "Au", "Au", "Au", "Au", "Au", "Au", "Au", "Au", "Au", "Au", "Au", "Au", "Au", "Au", "Au", "Au", "Au"], "cartesian_positions_angstrom": [[4.006, 8.982, -14.365], [4.005, 3.08, -14.343], [4.004, -0.004, -14.319], [-0.006, 9.006, -14.337], [8.013, 3.056, -14.316], [4.005, 6.043, -14.342], [-0.006, 6.045, -14.326], [-0.008, 0.0, -14.275], [1.951, 1.45, -12.802], [6.055, 1.451, -12.805], [6.051, 10.586, -12.815], [1.953, 10.589, -12.81], [6.004, 4.5, -12.799], [6.002, 7.562, -12.801], [2.009, 7.565, -12.8], [2.006, 4.499, -12.798], [-0.005, 6.026, -11.404], [-0.007, 9.163, -11.407], [4.003, 6.024, -11.404], [-0.006, 2.886, -11.402], [4.004, 9.174, -11.395], [4.004, 2.881, -11.398], [4.006, 0.012, -11.38], [1.962, 2.05, -10.033], [6.048, 2.049, -10.032], [1.957, 9.962, -10.023], [6.05, 9.961, -10.022], [6.01, 6.01, -9.873], [1.995, 6.01, -9.872], [6.032, 12.022, -8.636], [1.993, 12.022, -8.638], [2.018, 3.989, -8.476], [6.01, 3.99, -8.476], [2.017, 8.023, -8.47], [6.009, 8.021, -8.469], [4.012, -0.002, -7.174], [0.002, -0.002, -7.145], [0.004, 4.001, -7.069], [0.003, 8.023, -7.065], [4.013, 4.002, -7.057], [4.012, 8.023, -7.053], [4.011, 1.976, -5.683], [4.01, 6.011, -5.65], [4.01, 10.049, -5.682], [8.02, 1.984, -5.678], [8.02, 6.011, -5.658], [8.02, 10.04, -5.678], [6.015, 10.024, -4.253], [6.015, 2.005, -4.253], [6.015, 6.015, -4.253], [2.005, 10.024, -4.253], [2.005, 2.005, -4.253], [2.005, 6.015, -4.253], [6.015, 0.0, -2.835], [6.015, 4.01, -2.835], [6.015, 8.019, -2.835], [2.005, 12.029, -2.835], [2.005, 4.01, -2.835], [2.005, 8.019, -2.835], [0.0, 8.019, -1.418], [0.0, 0.0, -1.418], [0.0, 4.01, -1.418], [4.01, 8.019, -1.418], [4.01, 0.0, -1.418], [4.01, 4.01, -1.418], [0.0, 10.024, 0.0], [0.0, 2.005, 0.0], [0.0, 6.015, 0.0], [4.01, 10.024, 0.0], [4.01, 2.005, 0.0], [4.01, 6.015, 0.0], [2.005, 6.015, 1.418], [2.005, 10.024, 1.418], [2.005, 2.005, 1.418], [6.015, 6.015, 1.418], [6.015, 10.024, 1.418], [6.015, 2.005, 1.418], [2.005, 8.019, 2.835], [2.005, 12.029, 2.835], [2.005, 4.01, 2.835], [6.015, 8.019, 2.835], [6.015, 12.029, 2.835], [6.015, 4.01, 2.835], [4.01, 4.01, 4.253], [4.01, 8.019, 4.253], [4.01, 0.0, 4.253], [8.019, 4.01, 4.253], [8.019, 8.019, 4.253], [8.019, 0.0, 4.253], [4.001, 6.014, 5.65], [4.0, 10.024, 5.65], [3.998, 2.004, 5.723], [8.025, 6.014, 5.65], [8.024, 10.024, 5.65], [8.028, 2.004, 5.724], [6.013, 6.041, 7.037], [6.012, 10.001, 7.037], [2.002, 10.027, 7.07], [2.003, 6.02, 7.069], [6.013, 2.006, 7.149], [2.003, 2.008, 7.193], [2.002, 8.021, 8.478], [6.012, 8.019, 8.474], [6.013, 4.083, 8.548], [6.01, 11.956, 8.55], [2.001, 11.964, 8.589], [2.003, 4.079, 8.585], [-0.005, 8.022, 9.891], [4.008, 8.023, 9.892], [4.019, 4.5, 9.942], [4.018, 11.545, 9.947], [-0.014, 4.498, 9.943], [-0.017, 11.548, 9.946], [6.015, 1.989, 10.871], [4.014, 9.705, 11.724], [4.012, 6.332, 11.72], [8.018, 6.333, 11.72], [8.015, 9.705, 11.722], [8.033, 3.437, 12.18], [3.996, 3.436, 12.18], [8.042, 0.564, 12.189], [3.987, 0.563, 12.19], [2.006, 8.017, 13.132], [6.014, 8.017, 13.152], [2.004, 5.018, 13.4], [2.004, 11.007, 13.412], [6.014, 5.085, 13.459], [6.015, 10.946, 13.469], [2.005, 2.005, 13.625], [6.014, 1.997, 13.737], [0.022, 6.569, 14.756], [3.986, 6.57, 14.757], [0.022, 9.459, 14.764], [3.988, 9.46, 14.766], [8.028, 3.552, 15.047], [3.998, 3.553, 15.048], [3.995, 0.442, 15.054], [8.031, 0.441, 15.05], [2.003, 5.076, 16.405], [6.012, 5.075, 16.403], [2.003, 8.015, 16.296], [6.013, 8.014, 16.284], [2.003, 10.949, 16.424], [6.011, 10.951, 16.421], [2.002, 1.995, 16.529], [6.011, 1.994, 16.539], [8.016, 6.543, 17.821], [4.009, 6.543, 17.823], [8.015, 9.484, 17.835], [4.009, 9.48, 17.836], [8.019, 0.456, 17.939], [4.004, 0.456, 17.945], [8.019, 3.525, 17.934], [4.004, 3.53, 17.931], [6.023, 7.998, 19.323], [1.993, 7.998, 19.326], [6.016, 10.98, 19.388], [1.999, 10.979, 19.395], [6.013, 1.994, 19.43], [2.001, 1.994, 19.437], [6.022, 5.046, 19.35], [1.992, 5.047, 19.355]]}, "structure_relaxed_in_r2scan": {"lattice_angstrom": [[8.019, 0.0, 0.0], [0.0, 12.029, 0.0], [0.004, 0.417, 35.141]], "species": ["Au", "Au", "Au", "Au", "Au", "Au", "Au", "Au", "Au", "Au", "Au", "Au", "Au", "Au", "Au", "Au", "Au", "Au", "Au", "Au", "Au", "Au", "Au", "Ga", "Ga", "Ga", "Ga", "Ga", "Ga", "As", "As", "As", "As", "As", "As", "Ga", "Ga", "Ga", "Ga", "Ga", "Ga", "As", "As", "As", "As", "As", "As", "Ga", "Ga", "Ga", "Ga", "Ga", "Ga", "As", "As", "As", "As", "As", "As", "Ga", "Ga", "Ga", "Ga", "Ga", "Ga", "As", "As", "As", "As", "As", "As", "Ga", "Ga", "Ga", "Ga", "Ga", "Ga", "As", "As", "As", "As", "As", "As", "Ga", "Ga", "Ga", "Ga", "Ga", "Ga", "As", "As", "As", "As", "As", "As", "Ga", "Ga", "Ga", "Ga", "Ga", "Ga", "As", "As", "As", "As", "As", "As", "Ga", "Ga", "Ga", "Ga", "Ga", "Ga", "Au", "Au", "Au", "Au", "Au", "Au", "Au", "Au", "Au", "Au", "Au", "Au", "Au", "Au", "Au", "Au", "Au", "Au", "Au", "Au", "Au", "Au", "Au", "Au", "Au", "Au", "Au", "Au", "Au", "Au", "Au", "Au", "Au", "Au", "Au", "Au", "Au", "Au", "Au", "Au", "Au", "Au", "Au", "Au", "Au", "Au", "Au", "Au", "Au"], "cartesian_positions_angstrom": [[4.008, 9.006, -14.372], [4.004, 3.11, -14.328], [4.008, 0.02, -14.311], [-0.004, 9.009, -14.354], [8.015, 3.11, -14.313], [4.012, 6.068, -14.34], [-0.01, 6.075, -14.317], [-0.007, 0.018, -14.28], [1.958, 1.446, -12.801], [6.049, 1.451, -12.81], [6.056, 10.632, -12.796], [1.958, 10.628, -12.794], [6.003, 4.484, -12.761], [6.001, 7.6, -12.784], [2.013, 7.596, -12.805], [2.01, 4.485, -12.753], [-0.0, 6.048, -11.424], [-0.003, 9.198, -11.42], [4.006, 6.05, -11.428], [-0.004, 2.833, -11.392], [4.01, 9.22, -11.409], [4.005, 2.835, -11.38], [4.002, 0.02, -11.307], [1.952, 2.027, -10.021], [6.058, 2.026, -10.026], [1.955, 9.976, -10.03], [6.061, 9.959, -10.022], [6.012, 6.003, -9.904], [2.003, 5.991, -9.903], [6.04, 12.012, -8.617], [1.977, 12.016, -8.611], [2.016, 3.982, -8.48], [6.004, 3.986, -8.486], [2.015, 8.02, -8.49], [6.006, 8.017, -8.477], [4.01, -0.007, -7.175], [-0.002, -0.008, -7.121], [-0.001, 3.996, -7.08], [0.004, 8.018, -7.081], [4.011, 3.999, -7.062], [4.007, 8.018, -7.065], [4.01, 1.974, -5.685], [4.009, 6.01, -5.654], [4.009, 10.044, -5.685], [8.019, 1.988, -5.674], [8.02, 6.008, -5.665], [8.02, 10.03, -5.673], [6.015, 10.024, -4.253], [6.015, 2.005, -4.253], [6.015, 6.015, -4.253], [2.005, 10.024, -4.253], [2.005, 2.005, -4.253], [2.005, 6.015, -4.253], [6.015, 0.0, -2.835], [6.015, 4.01, -2.835], [6.015, 8.019, -2.835], [2.005, 12.029, -2.835], [2.005, 4.01, -2.835], [2.005, 8.019, -2.835], [0.0, 8.019, -1.418], [0.0, 0.0, -1.418], [0.0, 4.01, -1.418], [4.01, 8.019, -1.418], [4.01, 0.0, -1.418], [4.01, 4.01, -1.418], [0.0, 10.024, 0.0], [0.0, 2.005, 0.0], [0.0, 6.015, 0.0], [4.01, 10.024, 0.0], [4.01, 2.005, 0.0], [4.01, 6.015, 0.0], [2.005, 6.015, 1.418], [2.005, 10.024, 1.418], [2.005, 2.005, 1.418], [6.015, 6.015, 1.418], [6.015, 10.024, 1.418], [6.015, 2.005, 1.418], [2.005, 8.019, 2.835], [2.005, 12.029, 2.835], [2.005, 4.01, 2.835], [6.015, 8.019, 2.835], [6.015, 12.029, 2.835], [6.015, 4.01, 2.835], [4.01, 4.01, 4.253], [4.01, 8.019, 4.253], [4.01, 0.0, 4.253], [8.019, 4.01, 4.253], [8.019, 8.019, 4.253], [8.019, 0.0, 4.253], [4.0, 6.016, 5.655], [4.0, 10.027, 5.656], [4.003, 2.006, 5.724], [8.03, 6.016, 5.653], [8.027, 10.027, 5.655], [8.027, 2.006, 5.725], [6.016, 6.05, 7.035], [6.014, 10.005, 7.04], [2.003, 10.028, 7.078], [2.004, 6.022, 7.079], [6.015, 2.016, 7.159], [2.006, 2.013, 7.186], [2.004, 8.027, 8.482], [6.015, 8.028, 8.47], [6.016, 4.103, 8.54], [6.013, 11.964, 8.553], [2.006, 11.975, 8.579], [2.007, 4.077, 8.58], [-0.005, 8.017, 9.897], [4.013, 8.015, 9.894], [4.024, 4.548, 9.93], [4.017, 11.487, 9.929], [-0.012, 4.537, 9.932], [-0.009, 11.499, 9.928], [6.018, 1.993, 10.847], [4.026, 9.716, 11.733], [4.03, 6.326, 11.731], [8.003, 6.326, 11.734], [8.005, 9.72, 11.731], [8.033, 3.41, 12.16], [3.998, 3.406, 12.156], [8.049, 0.603, 12.162], [3.983, 0.603, 12.162], [2.004, 8.019, 13.128], [6.014, 8.019, 13.155], [2.009, 5.001, 13.4], [2.006, 11.027, 13.414], [6.013, 5.05, 13.486], [6.013, 10.988, 13.491], [2.007, 2.013, 13.668], [6.015, 2.007, 13.764], [0.027, 6.575, 14.737], [3.983, 6.575, 14.734], [0.023, 9.453, 14.744], [3.987, 9.455, 14.744], [8.03, 3.571, 15.049], [4.0, 3.567, 15.049], [3.994, 0.425, 15.058], [8.035, 0.422, 15.051], [2.006, 5.068, 16.4], [6.013, 5.072, 16.401], [2.007, 8.013, 16.278], [6.012, 8.011, 16.251], [2.006, 10.942, 16.42], [6.013, 10.94, 16.42], [2.005, 1.989, 16.54], [6.014, 1.988, 16.55], [8.016, 6.54, 17.797], [4.013, 6.54, 17.808], [8.017, 9.468, 17.816], [4.013, 9.463, 17.823], [8.021, 0.441, 17.936], [4.006, 0.439, 17.941], [8.025, 3.524, 17.936], [4.004, 3.53, 17.937], [6.023, 7.971, 19.307], [1.997, 7.967, 19.296], [6.018, 10.946, 19.37], [2.003, 10.95, 19.383], [6.015, 1.984, 19.41], [2.004, 1.982, 19.424], [6.023, 5.044, 19.34], [1.996, 5.045, 19.356]]}}, {"contact_face": "(100)", "contact_strains_percent": [-2.8, -2.8], "area_angstrom2": 80.4, "formula": "As35Au70Ga40", "electron_barrier_eV": 0.7, "hole_barrier_eV": 0.53, "interface_energy_J_per_m2": 0.61, "k_mesh": [4, 4, 1], "largest_force_eV_per_angstrom": 0.028, "relaxation_settled": true, "thickest_mixed_layer_angstrom": 0.0, "contact_atoms": 70, "contact_atoms_over_3.6_angstrom_from_the_semiconductors": 50, "structure_from_the_learned_potential": {"lattice_angstrom": [[4.01, 8.019, 0.0], [-8.019, 4.01, 0.0], [3.216, -2.182, 37.094]], "species": ["Au", "Au", "Au", "Au", "Au", "Au", "Au", "Au", "Au", "Au", "Au", "Au", "Au", "Au", "Au", "Au", "Au", "Au", "Au", "Au", "Ga", "Ga", "Ga", "Ga", "Ga", "As", "As", "As", "As", "As", "Ga", "Ga", "Ga", "Ga", "Ga", "As", "As", "As", "As", "As", "Ga", "Ga", "Ga", "Ga", "Ga", "As", "As", "As", "As", "As", "Ga", "Ga", "Ga", "Ga", "Ga", "As", "As", "As", "As", "As", "Ga", "Ga", "Ga", "Ga", "Ga", "As", "As", "As", "As", "As", "Ga", "Ga", "Ga", "Ga", "Ga", "As", "As", "As", "As", "As", "Ga", "Ga", "Ga", "Ga", "Ga", "As", "As", "As", "As", "As", "Ga", "Ga", "Ga", "Ga", "Ga", "Au", "Au", "Au", "Au", "Au", "Au", "Au", "Au", "Au", "Au", "Au", "Au", "Au", "Au", "Au", "Au", "Au", "Au", "Au", "Au", "Au", "Au", "Au", "Au", "Au", "Au", "Au", "Au", "Au", "Au", "Au", "Au", "Au", "Au", "Au", "Au", "Au", "Au", "Au", "Au", "Au", "Au", "Au", "Au", "Au", "Au", "Au", "Au", "Au", "Au"], "cartesian_positions_angstrom": [[-4.253, 2.318, -14.309], [-3.865, 5.112, -14.272], [-1.438, 1.89, -14.253], [-0.618, 7.493, -14.21], [-3.509, 7.972, -14.202], [-6.67, 5.57, -14.224], [-3.087, 10.787, -14.205], [-1.011, 4.672, -14.141], [2.155, 7.1, -14.066], [1.728, 4.378, -13.982], [-1.739, 9.118, -12.193], [-2.373, 6.321, -12.16], [-2.726, 3.517, -12.068], [-5.042, 6.766, -12.02], [0.974, 8.738, -12.003], [-5.46, 3.939, -12.016], [-0.226, 0.343, -11.94], [0.109, 3.076, -11.76], [-4.506, 9.604, -11.718], [0.394, 5.929, -11.707], [-1.733, 1.994, -10.142], [-2.494, 10.037, -10.023], [-6.287, 6.032, -9.998], [-1.527, 6.002, -9.88], [1.975, 5.974, -9.784], [-6.092, 4.004, -8.589], [-1.944, 3.96, -8.566], [-1.989, 8.044, -8.559], [2.03, 8.074, -8.531], [-6.023, 7.955, -8.432], [-4.008, 4.004, -7.182], [0.002, 8.084, -7.11], [-3.973, 7.963, -7.082], [3.996, 8.015, -7.062], [-0.011, 4.003, -7.031], [-4.009, 2.041, -5.685], [-4.008, 5.971, -5.685], [-4.004, 9.997, -5.679], [-0.002, 1.992, -5.642], [-0.003, 6.05, -5.684], [2.005, 6.015, -4.253], [-2.005, 2.005, -4.253], [-2.005, 6.015, -4.253], [-2.005, 10.024, -4.253], [-6.015, 6.015, -4.253], [2.005, 8.019, -2.835], [-2.005, 4.01, -2.835], [-2.005, 8.019, -2.835], [-6.015, 4.01, -2.835], [2.005, 4.01, -2.835], [-4.01, 8.019, -1.418], [4.01, 8.019, -1.418], [0.0, 4.01, -1.418], [0.0, 8.019, -1.418], [-4.01, 4.01, -1.418], [-4.01, 10.024, 0.0], [0.0, 2.005, 0.0], [0.0, 6.015, 0.0], [-4.01, 2.005, 0.0], [-4.01, 6.015, 0.0], [-2.005, 6.015, 1.418], [-2.005, 10.024, 1.418], [-6.015, 6.015, 1.418], [2.005, 6.015, 1.418], [-2.005, 2.005, 1.418], [-2.005, 8.019, 2.835], [-6.015, 4.01, 2.835], [2.005, 4.01, 2.835], [2.005, 8.019, 2.835], [-2.005, 4.01, 2.835], [0.0, 4.01, 4.253], [0.0, 8.019, 4.253], [-4.01, 4.01, 4.253], [-4.01, 8.019, 4.253], [0.0, 0.0, 4.253], [-0.039, 6.014, 5.684], [-3.999, 2.001, 5.641], [-3.973, 6.016, 5.685], [-4.053, 10.018, 5.682], [0.022, 2.011, 5.678], [-2.003, 10.007, 7.022], [-2.003, 1.993, 7.064], [-5.966, 6.064, 7.081], [1.935, 6.015, 7.113], [-2.004, 6.017, 7.179], [-5.976, 4.0, 8.409], [1.95, 8.042, 8.533], [-1.96, 8.076, 8.56], [1.958, 4.027, 8.571], [-2.01, 3.931, 8.589], [-3.972, 12.007, 9.792], [-4.003, 8.498, 9.869], [-4.064, 3.741, 9.951], [-0.039, 3.52, 10.052], [0.016, 8.274, 10.132], [-3.86, 10.406, 11.697], [-0.992, 10.12, 11.73], [0.5, 1.495, 11.724], [-2.267, 1.754, 11.972], [-1.845, 4.54, 12.026], [1.356, 6.974, 11.99], [-4.675, 4.969, 12.016], [-1.44, 7.278, 12.073], [-4.237, 7.637, 12.155], [0.994, 4.255, 12.192], [-6.303, 3.708, 13.969], [3.001, 8.139, 14.076], [-2.594, 8.994, 14.134], [-0.674, 2.906, 14.22], [-3.481, 3.339, 14.218], [-5.886, 6.488, 14.205], [2.603, 5.369, 14.214], [0.189, 8.569, 14.244], [-3.029, 6.14, 14.271], [-0.234, 5.752, 14.313], [-1.047, 10.175, 16.35], [-1.436, 7.369, 16.41], [-1.845, 4.542, 16.421], [-2.243, 1.729, 16.377], [-3.832, 10.555, 16.31], [-4.241, 7.755, 16.378], [-4.666, 4.942, 16.361], [1.383, 6.943, 16.396], [0.97, 4.116, 16.394], [0.553, 1.301, 16.324], [-2.644, 8.958, 18.549], [-3.045, 6.164, 18.58], [-3.452, 3.358, 18.546], [0.159, 8.564, 18.554], [2.573, 5.332, 18.548], [-5.848, 6.536, 18.543], [-6.258, 3.735, 18.511], [-0.239, 5.75, 18.583], [-0.637, 2.933, 18.544], [2.971, 8.14, 18.518], [-4.24, 7.739, 20.776], [-4.639, 4.958, 20.732], [-1.052, 10.166, 20.711], [-1.466, 7.374, 20.774], [0.976, 4.133, 20.726], [0.577, 1.327, 20.682], [-3.849, 10.537, 20.695], [-1.848, 4.573, 20.74], [-2.252, 1.749, 20.682], [1.348, 6.947, 20.714]]}, "structure_relaxed_in_r2scan": {"lattice_angstrom": [[4.01, 8.019, 0.0], [-8.019, 4.01, 0.0], [3.204, -2.203, 37.144]], "species": ["Au", "Au", "Au", "Au", "Au", "Au", "Au", "Au", "Au", "Au", "Au", "Au", "Au", "Au", "Au", "Au", "Au", "Au", "Au", "Au", "Ga", "Ga", "Ga", "Ga", "Ga", "As", "As", "As", "As", "As", "Ga", "Ga", "Ga", "Ga", "Ga", "As", "As", "As", "As", "As", "Ga", "Ga", "Ga", "Ga", "Ga", "As", "As", "As", "As", "As", "Ga", "Ga", "Ga", "Ga", "Ga", "As", "As", "As", "As", "As", "Ga", "Ga", "Ga", "Ga", "Ga", "As", "As", "As", "As", "As", "Ga", "Ga", "Ga", "Ga", "Ga", "As", "As", "As", "As", "As", "Ga", "Ga", "Ga", "Ga", "Ga", "As", "As", "As", "As", "As", "Ga", "Ga", "Ga", "Ga", "Ga", "Au", "Au", "Au", "Au", "Au", "Au", "Au", "Au", "Au", "Au", "Au", "Au", "Au", "Au", "Au", "Au", "Au", "Au", "Au", "Au", "Au", "Au", "Au", "Au", "Au", "Au", "Au", "Au", "Au", "Au", "Au", "Au", "Au", "Au", "Au", "Au", "Au", "Au", "Au", "Au", "Au", "Au", "Au", "Au", "Au", "Au", "Au", "Au", "Au", "Au"], "cartesian_positions_angstrom": [[-4.245, 2.322, -14.34], [-3.864, 5.112, -14.297], [-1.439, 1.882, -14.258], [-0.616, 7.498, -14.25], [-3.515, 7.984, -14.218], [-6.669, 5.575, -14.226], [-3.073, 10.807, -14.214], [-1.016, 4.66, -14.168], [2.156, 7.109, -14.076], [1.72, 4.378, -13.962], [-1.711, 9.126, -12.197], [-2.368, 6.314, -12.174], [-2.718, 3.504, -12.056], [-5.046, 6.733, -12.012], [0.982, 8.735, -11.976], [-5.451, 3.921, -11.992], [-0.227, 0.33, -11.943], [0.104, 3.042, -11.685], [-4.483, 9.584, -11.694], [0.382, 5.915, -11.678], [-1.729, 1.995, -10.102], [-2.512, 10.036, -10.014], [-6.251, 6.038, -9.957], [-1.513, 6.005, -9.881], [1.989, 5.984, -9.783], [-6.086, 3.998, -8.569], [-1.962, 3.968, -8.552], [-1.997, 8.048, -8.547], [2.027, 8.083, -8.511], [-6.024, 7.968, -8.406], [-4.013, 4.004, -7.166], [-0.005, 8.089, -7.106], [-3.971, 7.966, -7.074], [3.999, 8.019, -7.056], [-0.018, 4.003, -7.029], [-4.011, 2.041, -5.677], [-4.007, 5.973, -5.677], [-4.006, 10.0, -5.674], [-0.002, 1.996, -5.64], [-0.006, 6.054, -5.683], [2.005, 6.015, -4.253], [-2.005, 2.005, -4.253], [-2.005, 6.015, -4.253], [-2.005, 10.024, -4.253], [-6.015, 6.015, -4.253], [2.005, 8.019, -2.835], [-2.005, 4.01, -2.835], [-2.005, 8.019, -2.835], [-6.015, 4.01, -2.835], [2.005, 4.01, -2.835], [-4.01, 8.019, -1.418], [4.01, 8.019, -1.418], [0.0, 4.01, -1.418], [0.0, 8.019, -1.418], [-4.01, 4.01, -1.418], [-4.01, 10.024, 0.0], [0.0, 2.005, 0.0], [0.0, 6.015, 0.0], [-4.01, 2.005, 0.0], [-4.01, 6.015, 0.0], [-2.005, 6.015, 1.418], [-2.005, 10.024, 1.418], [-6.015, 6.015, 1.418], [2.005, 6.015, 1.418], [-2.005, 2.005, 1.418], [-2.005, 8.019, 2.835], [-6.015, 4.01, 2.835], [2.005, 4.01, 2.835], [2.005, 8.019, 2.835], [-2.005, 4.01, 2.835], [0.0, 4.01, 4.253], [0.0, 8.019, 4.253], [-4.01, 4.01, 4.253], [-4.01, 8.019, 4.253], [0.0, 0.0, 4.253], [-0.037, 6.014, 5.678], [-4.001, 2.003, 5.638], [-3.969, 6.017, 5.677], [-4.054, 10.018, 5.682], [0.026, 2.011, 5.668], [-2.001, 10.0, 7.023], [-2.0, 1.994, 7.047], [-5.964, 6.062, 7.071], [1.933, 6.01, 7.111], [-2.001, 6.013, 7.166], [-5.978, 4.003, 8.387], [1.949, 8.05, 8.508], [-1.962, 8.062, 8.55], [1.964, 4.018, 8.557], [-1.993, 3.932, 8.562], [-3.978, 12.01, 9.788], [-4.002, 8.518, 9.873], [-4.048, 3.763, 9.918], [-0.028, 3.5, 10.034], [0.022, 8.281, 10.098], [-3.857, 10.399, 11.676], [-0.968, 10.121, 11.662], [0.525, 1.518, 11.694], [-2.248, 1.771, 11.993], [-1.832, 4.561, 11.956], [1.35, 6.992, 11.958], [-4.637, 4.976, 11.992], [-1.438, 7.283, 12.044], [-4.232, 7.642, 12.164], [0.982, 4.29, 12.182], [-6.302, 3.704, 13.924], [2.995, 8.139, 14.078], [-2.578, 8.99, 14.146], [-0.688, 2.926, 14.221], [-3.485, 3.348, 14.212], [-5.896, 6.486, 14.21], [2.595, 5.37, 14.238], [0.198, 8.568, 14.234], [-3.027, 6.144, 14.286], [-0.237, 5.758, 14.33], [-1.052, 10.173, 16.354], [-1.446, 7.368, 16.416], [-1.855, 4.542, 16.434], [-2.247, 1.734, 16.379], [-3.823, 10.56, 16.301], [-4.243, 7.754, 16.388], [-4.674, 4.939, 16.36], [1.386, 6.948, 16.409], [0.975, 4.118, 16.406], [0.556, 1.303, 16.317], [-2.652, 8.954, 18.559], [-3.049, 6.157, 18.612], [-3.456, 3.352, 18.564], [0.155, 8.551, 18.568], [2.569, 5.332, 18.566], [-5.849, 6.535, 18.558], [-6.262, 3.739, 18.514], [-0.245, 5.749, 18.607], [-0.64, 2.935, 18.553], [2.974, 8.138, 18.526], [-4.249, 7.727, 20.803], [-4.646, 4.949, 20.757], [-1.055, 10.155, 20.725], [-1.476, 7.371, 20.813], [0.962, 4.128, 20.749], [0.575, 1.319, 20.706], [-3.85, 10.522, 20.707], [-1.861, 4.569, 20.781], [-2.257, 1.74, 20.701], [1.339, 6.939, 20.744]]}}, {"contact_face": "(100)", "contact_strains_percent": [2.5, 2.5], "area_angstrom2": 80.4, "formula": "As35Au63Ga42", "electron_barrier_eV": 0.78, "hole_barrier_eV": 0.45, "interface_energy_J_per_m2": 0.7, "rough_electron_barriers_at_the_semiconductors_upper_and_lower_faces_from_the_field_in_its_middle_eV": [0.7, 0.85], "k_mesh": [4, 4, 1], "largest_force_eV_per_angstrom": 0.056, "relaxation_settled": true, "thickest_mixed_layer_angstrom": 1.8, "contact_atoms": 63, "contact_atoms_over_3.6_angstrom_from_the_semiconductors": 40, "structure_from_the_learned_potential": {"lattice_angstrom": [[4.01, 8.019, 0.0], [-8.019, 4.01, 0.0], [4.667, -0.059, 36.265]], "species": ["Au", "Au", "Au", "Au", "Au", "Au", "Au", "Au", "Au", "Au", "Au", "Ga", "Au", "Au", "Au", "Au", "Ga", "Au", "Au", "Ga", "Ga", "Au", "Ga", "Ga", "As", "As", "As", "As", "As", "Ga", "Ga", "Ga", "Ga", "Ga", "As", "As", "As", "As", "As", "Ga", "Ga", "Ga", "Ga", "Ga", "As", "As", "As", "As", "As", "Ga", "Ga", "Ga", "Ga", "Ga", "As", "As", "As", "As", "As", "Ga", "Ga", "Ga", "Ga", "Ga", "As", "As", "As", "As", "As", "Ga", "Ga", "Ga", "Ga", "Ga", "As", "As", "As", "As", "As", "Ga", "Ga", "Ga", "Ga", "Ga", "As", "As", "As", "As", "As", "Ga", "Ga", "Ga", "Ga", "Ga", "Au", "Au", "Au", "Au", "Au", "Ga", "Au", "Au", "Au", "Au", "Au", "Au", "Au", "Au", "Au", "Au", "Au", "Au", "Au", "Au", "Au", "Au", "Au", "Au", "Au", "Au", "Au", "Au", "Au", "Au", "Au", "Au", "Au", "Au", "Au", "Au", "Au", "Au", "Au", "Au", "Au", "Au", "Au", "Au", "Au", "Au"], "cartesian_positions_angstrom": [[-3.736, 9.436, -14.146], [-4.07, 2.963, -14.177], [0.096, 4.213, -14.176], [-0.989, 8.196, -14.164], [-5.304, 6.758, -14.105], [-2.516, 5.7, -14.032], [-1.343, 1.421, -13.955], [-6.71, 4.24, -13.931], [1.538, 6.813, -13.86], [-2.172, 3.603, -12.235], [-5.224, 8.465, -11.965], [-5.372, 3.595, -11.857], [-2.442, 8.055, -11.871], [0.258, 9.314, -11.845], [-4.196, 11.011, -11.812], [-4.085, 5.786, -11.613], [0.295, 4.151, -11.641], [0.13, 1.664, -11.476], [-0.06, 6.597, -11.415], [2.101, 6.115, -10.045], [-2.034, 1.968, -10.053], [-1.962, 10.034, -10.014], [-2.092, 5.998, -9.932], [-5.942, 6.052, -9.872], [-2.009, 3.954, -8.548], [2.03, 4.097, -8.518], [2.016, 8.041, -8.525], [-2.054, 8.012, -8.503], [-5.991, 4.005, -8.506], [0.004, 4.013, -7.11], [-0.028, 8.003, -7.11], [-8.0, 4.012, -7.092], [-4.0, 3.993, -7.086], [-4.014, 8.021, -7.056], [-4.006, 1.988, -5.676], [-4.011, 6.002, -5.665], [-4.011, 10.032, -5.662], [0.003, 2.009, -5.681], [-0.0, 6.008, -5.677], [2.005, 6.015, -4.253], [-2.005, 2.005, -4.253], [-2.005, 6.015, -4.253], [-2.005, 10.024, -4.253], [-6.015, 6.015, -4.253], [2.005, 8.019, -2.835], [-2.005, 4.01, -2.835], [-2.005, 8.019, -2.835], [-6.015, 4.01, -2.835], [2.005, 4.01, -2.835], [-4.01, 8.019, -1.418], [4.01, 8.019, -1.418], [0.0, 4.01, -1.418], [0.0, 8.019, -1.418], [-4.01, 4.01, -1.418], [-4.01, 10.024, 0.0], [0.0, 2.005, 0.0], [0.0, 6.015, 0.0], [-4.01, 2.005, 0.0], [-4.01, 6.015, 0.0], [-2.005, 6.015, 1.418], [-2.005, 10.024, 1.418], [-6.015, 6.015, 1.418], [2.005, 6.015, 1.418], [-2.005, 2.005, 1.418], [-2.005, 8.019, 2.835], [-6.015, 4.01, 2.835], [2.005, 4.01, 2.835], [2.005, 8.019, 2.835], [-2.005, 4.01, 2.835], [0.0, 4.01, 4.253], [0.0, 8.019, 4.253], [-4.01, 4.01, 4.253], [-4.01, 8.019, 4.253], [0.0, 0.0, 4.253], [0.031, 6.022, 5.678], [-4.04, 1.998, 5.678], [-3.998, 6.025, 5.68], [-4.049, 10.015, 5.686], [0.016, 2.001, 5.646], [-1.996, 1.978, 7.025], [-1.967, 6.081, 7.07], [-6.015, 6.029, 7.083], [-2.06, 10.026, 7.101], [1.995, 5.986, 7.172], [-1.965, 4.018, 8.382], [-6.112, 4.027, 8.507], [2.055, 8.048, 8.544], [-6.003, 7.953, 8.605], [-2.0, 8.044, 8.588], [-4.005, 3.949, 9.679], [-0.078, 3.804, 9.931], [0.082, 8.362, 9.99], [-3.985, 7.824, 10.141], [-0.014, 0.111, 10.142], [-4.44, 10.037, 11.508], [-3.584, 2.382, 11.558], [-3.692, 5.504, 11.58], [-1.494, 7.154, 11.695], [-0.764, 2.075, 11.685], [-2.011, 9.675, 12.01], [0.127, 4.932, 12.13], [1.335, 7.596, 12.175], [-6.424, 4.686, 12.229], [-5.442, 7.515, 12.31], [-2.112, 4.0, 13.642], [-3.172, 8.127, 14.04], [3.406, 8.166, 14.046], [2.101, 5.555, 14.166], [0.762, 9.475, 14.209], [0.647, 2.815, 14.197], [-1.856, 10.814, 14.247], [-4.575, 5.453, 14.248], [-0.605, 6.698, 14.284], [-3.921, 10.136, 16.132], [-1.265, 8.778, 16.174], [1.452, 7.481, 16.186], [-5.251, 7.517, 16.134], [-2.602, 6.106, 16.147], [0.061, 4.763, 16.192], [-6.634, 4.813, 16.17], [-3.848, 3.469, 16.154], [-1.248, 2.152, 16.17], [-3.255, 8.129, 18.187], [-0.601, 6.804, 18.165], [2.112, 5.472, 18.166], [-4.588, 5.471, 18.146], [-1.947, 4.136, 18.19], [0.762, 2.816, 18.176], [-1.892, 10.808, 18.143], [0.749, 9.473, 18.172], [3.465, 8.136, 18.165], [-2.652, 6.086, 20.202], [0.058, 4.845, 20.15], [-5.286, 7.486, 20.194], [-3.946, 3.43, 20.251], [-1.256, 2.137, 20.133], [-6.513, 4.821, 20.145], [-1.227, 8.81, 20.192], [1.466, 7.451, 20.146], [-3.863, 10.153, 20.151]]}, "structure_relaxed_in_r2scan": {"lattice_angstrom": [[4.01, 8.019, 0.0], [-8.019, 4.01, 0.0], [4.668, -0.062, 36.178]], "species": ["Au", "Au", "Au", "Au", "Au", "Au", "Au", "Au", "Au", "Au", "Au", "Ga", "Au", "Au", "Au", "Au", "Ga", "Au", "Au", "Ga", "Ga", "Au", "Ga", "Ga", "As", "As", "As", "As", "As", "Ga", "Ga", "Ga", "Ga", "Ga", "As", "As", "As", "As", "As", "Ga", "Ga", "Ga", "Ga", "Ga", "As", "As", "As", "As", "As", "Ga", "Ga", "Ga", "Ga", "Ga", "As", "As", "As", "As", "As", "Ga", "Ga", "Ga", "Ga", "Ga", "As", "As", "As", "As", "As", "Ga", "Ga", "Ga", "Ga", "Ga", "As", "As", "As", "As", "As", "Ga", "Ga", "Ga", "Ga", "Ga", "As", "As", "As", "As", "As", "Ga", "Ga", "Ga", "Ga", "Ga", "Au", "Au", "Au", "Au", "Au", "Ga", "Au", "Au", "Au", "Au", "Au", "Au", "Au", "Au", "Au", "Au", "Au", "Au", "Au", "Au", "Au", "Au", "Au", "Au", "Au", "Au", "Au", "Au", "Au", "Au", "Au", "Au", "Au", "Au", "Au", "Au", "Au", "Au", "Au", "Au", "Au", "Au", "Au", "Au", "Au", "Au"], "cartesian_positions_angstrom": [[-3.716, 9.454, -14.151], [-4.108, 2.994, -14.154], [0.126, 4.232, -14.146], [-0.968, 8.225, -14.17], [-5.324, 6.77, -14.097], [-2.494, 5.724, -13.994], [-1.375, 1.381, -13.966], [-6.747, 4.266, -13.89], [1.513, 6.799, -13.844], [-2.107, 3.563, -12.33], [-5.214, 8.49, -12.0], [-5.358, 3.637, -11.835], [-2.426, 8.035, -11.885], [0.272, 9.335, -11.857], [-4.195, 11.016, -11.79], [-4.063, 5.803, -11.594], [0.295, 4.187, -11.598], [0.116, 1.692, -11.436], [-0.08, 6.622, -11.3], [2.1, 6.082, -10.015], [-2.039, 1.984, -10.043], [-1.916, 10.021, -10.022], [-2.134, 5.976, -9.892], [-5.926, 6.037, -9.888], [-2.024, 3.942, -8.522], [2.046, 4.074, -8.508], [2.017, 8.039, -8.529], [-2.055, 8.009, -8.498], [-6.006, 3.997, -8.506], [0.01, 4.006, -7.117], [-0.026, 8.001, -7.122], [-8.004, 4.001, -7.097], [-4.02, 3.979, -7.082], [-4.008, 8.022, -7.048], [-4.01, 1.978, -5.672], [-4.012, 5.996, -5.666], [-4.011, 10.033, -5.654], [0.004, 2.005, -5.682], [-0.001, 6.006, -5.682], [2.005, 6.015, -4.253], [-2.005, 2.005, -4.253], [-2.005, 6.015, -4.253], [-2.005, 10.024, -4.253], [-6.015, 6.015, -4.253], [2.005, 8.019, -2.835], [-2.005, 4.01, -2.835], [-2.005, 8.019, -2.835], [-6.015, 4.01, -2.835], [2.005, 4.01, -2.835], [-4.01, 8.019, -1.418], [4.01, 8.019, -1.418], [0.0, 4.01, -1.418], [0.0, 8.019, -1.418], [-4.01, 4.01, -1.418], [-4.01, 10.024, 0.0], [0.0, 2.005, 0.0], [0.0, 6.015, 0.0], [-4.01, 2.005, 0.0], [-4.01, 6.015, 0.0], [-2.005, 6.015, 1.418], [-2.005, 10.024, 1.418], [-6.015, 6.015, 1.418], [2.005, 6.015, 1.418], [-2.005, 2.005, 1.418], [-2.005, 8.019, 2.835], [-6.015, 4.01, 2.835], [2.005, 4.01, 2.835], [2.005, 8.019, 2.835], [-2.005, 4.01, 2.835], [0.0, 4.01, 4.253], [0.0, 8.019, 4.253], [-4.01, 4.01, 4.253], [-4.01, 8.019, 4.253], [0.0, 0.0, 4.253], [0.029, 6.021, 5.672], [-4.041, 1.998, 5.683], [-3.998, 6.022, 5.678], [-4.049, 10.016, 5.687], [0.012, 1.999, 5.647], [-1.996, 1.969, 7.039], [-1.966, 6.069, 7.071], [-6.017, 6.02, 7.078], [-2.058, 10.021, 7.106], [1.986, 5.992, 7.165], [-1.959, 4.012, 8.38], [-6.096, 4.023, 8.5], [2.051, 8.038, 8.553], [-6.031, 7.959, 8.579], [-2.004, 8.03, 8.582], [-3.992, 3.959, 9.697], [-0.082, 3.76, 9.947], [0.075, 8.392, 9.984], [-4.025, 7.786, 10.071], [0.009, 0.121, 10.116], [-4.48, 9.991, 11.378], [-3.574, 2.363, 11.56], [-3.72, 5.586, 11.53], [-1.463, 7.187, 11.703], [-0.714, 2.034, 11.673], [-2.053, 9.74, 12.012], [0.145, 4.936, 12.146], [1.339, 7.567, 12.238], [-6.395, 4.684, 12.307], [-5.436, 7.54, 12.385], [-2.112, 3.997, 13.593], [-3.141, 8.121, 14.048], [3.414, 8.171, 14.073], [2.127, 5.567, 14.212], [0.808, 9.487, 14.234], [0.625, 2.828, 14.23], [-1.867, 10.799, 14.281], [-4.537, 5.435, 14.254], [-0.607, 6.701, 14.304], [-3.91, 10.143, 16.142], [-1.238, 8.787, 16.178], [1.451, 7.481, 16.197], [-5.244, 7.507, 16.132], [-2.596, 6.097, 16.141], [0.07, 4.78, 16.196], [-6.635, 4.819, 16.155], [-3.832, 3.458, 16.155], [-1.237, 2.16, 16.19], [-3.247, 8.126, 18.156], [-0.616, 6.811, 18.154], [2.127, 5.469, 18.15], [-4.59, 5.475, 18.104], [-1.938, 4.15, 18.162], [0.785, 2.833, 18.15], [-1.88, 10.82, 18.116], [0.764, 9.467, 18.15], [3.46, 8.136, 18.154], [-2.676, 6.089, 20.156], [0.062, 4.862, 20.106], [-5.276, 7.494, 20.178], [-3.937, 3.434, 20.194], [-1.253, 2.161, 20.072], [-6.508, 4.833, 20.07], [-1.217, 8.829, 20.135], [1.458, 7.439, 20.11], [-3.854, 10.143, 20.099]]}}], "notes_on_the_results": {"notes": ["in 1 of its 4 cells the two crystals have mixed, so the interface isn't abrupt: the barrier there is that of the mixed layer found, and not of the contact's own crystal and face, and the interface energy includes the heat of that reaction, as far as this thin cell and short search let it go", "the search could add or remove atoms at the chemical potentials given, as if from a reservoir, and the interface energy includes what that gained; had the two crystals been their only source, with pure elements left over, the same cells would give 0.82 J/m², or less if those elements reacted in turn", "the calculated gap is 0.2 to 0.4 eV narrower than the measured one"]}, "run_times": ["structure search with the learned potential PET-MAD, 5 runs (87 to 162 atoms): 332 to 583 s each on 16 vCPUs (AMD EPYC, Intel Xeon).", "r²SCAN relaxation in our DFT code, 4 runs (116 to 162 atoms): 199 to 439 s each on 16 vCPUs (AMD EPYC, Intel Xeon).", "r²SCAN single point in our DFT code (116 atoms): 626 s on 16 vCPUs (AMD EPYC).", "r²SCAN single point in our DFT code, 3 runs (140 to 162 atoms): 181 to 235 s each on 60 vCPUs (AMD EPYC)."]}